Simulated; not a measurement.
{"formula": "CoNi14Pd", "space_group": "Amm2", "property": "orbital make-up of the electronic states", "method": {"name": "r²SCAN, with Löwdin's projections of the states", "program": "our DFT code", "known_error": "In our tests on 61 crystals, our DFT code and VASP agreed within 0.05 eV on a centre and 1 point on a share nine times in ten, but another choice of orbitals often changes a share by 10 to 60% of itself, and typically moves a centre by 0.1 eV, or by 0.3 for an early metal's d and 0.7 for a metal's p."}, "notes": ["Our DFT code projects the states on free atoms' orbitals, made orthogonal by Löwdin's method, and our own script averages over energy, so counts and shares are approximate.", "A shell's centre is the mean energy of the middle 80% of its filled states, over all its element's atoms, and its marks are the means around their 10% and 90% points. Its count includes its share of the bonds, so a formally empty shell has one too.", "Energies are from the Fermi level, and states are counted down to −12 eV. A shell may have gaps between its marks, so its centre is a mean and needn't be a level. Weight in a distant band can pull a mark far out, and the centre too.", "Densities of states are of both spins, and are converged to about 5%, except beside narrow peaks and in dips. Those at the Fermi level are averaged over about 0.1 eV, so beside a steep edge they take in its tail.", "The rest of the states lies in shells that aren't named, such as most elements' outer s, or in no orbital, as between the atoms. Most metals' empty p shells aren't projected on, so their neighbours' counts and shares take in part of that weight.", "The remaining notes are on the crystal's structure and ground state.", "r²SCAN puts the magnetic metals Cr, Fe and Co too low in energy beside many of their compounds, so one that has been made can seem unstable, most of all where that element is among its competing phases.", "r²SCAN can give a metal moments that are too large, or that the real one lacks, and can choose the wrong order."], "values": {"filled_shells": {"Co 3d": {"electrons_per_atom": 7.7, "centre_eV": -2.92, "lower_mark_eV": -5.1, "upper_mark_eV": -0.8}, "Ni 3d": {"electrons_per_atom": 8.8, "centre_eV": -2.34, "lower_mark_eV": -4.3, "upper_mark_eV": -0.8}, "Pd 4d": {"electrons_per_atom": 9.3, "centre_eV": -4.1, "lower_mark_eV": -5.8, "upper_mark_eV": -1.3}}, "states_at_the_fermi_level_per_eV_per_atom": 1.16, "mean_states_per_eV_per_atom_in_ranges_from_the_fermi_level": {"−1.5 to 0 eV": 1.72, "−0.3 to 0 eV": 1.12, "0 to 0.3 eV": 1.16, "0 to 1.5 eV": 0.73}, "shares_at_the_fermi_level_percent": {"Ni 3d": 84, "Co 3d": 6, "Pd 4d": 2, "the rest": 8}, "states_at_the_fermi_level_per_eV_per_atom_of_its_element": {"Co 3d": 1.19, "Ni 3d": 1.11, "Pd 4d": 0.37}}, "structure": {"cell": {"a": 8.132, "b": 4.984, "c": 8.603}, "sites": [["Co", "2a", 0, 0, 0], ["Ni", "2b", 0.5, 0, 0.1648], ["Ni", "2b", 0.5, 0, 0.6651], ["Ni", "4c", 0.2488, 0, 0.8323], ["Ni", "4c", 0.2559, 0, 0.3294], ["Ni", "4d", 0, 0.2489, 0.2481], ["Ni", "4e", 0.5, 0.2489, 0.9145], ["Ni", "8f", 0.2545, 0.2455, 0.0825], ["Pd", "2a", 0, 0, 0.4984]], "relaxed_in": "r²SCAN", "starting_structure": "a calculated one from the Alexandria database"}, "ground_state": {"method": "r²SCAN", "program": "our DFT code", "energy_above_hull_meV_per_atom": 44, "magnetic_order": "ferromagnetic"}, "notes_on_the_results": {"notes": ["Within 1.5 eV of the Fermi level the density of states, per eV and atom and averaged over about 0.1 eV, is highest (3.10) at −1.20 eV. Within 1.5 eV of the Fermi level it is lowest (0.30) at the upper end of that range."]}, "run_times": {"this_property": ["Our DFT code, r²SCAN single point with density of states (16 atoms, 320 k-points, 1,800-point k-mesh for the density of states, spin-polarised): 10 min on 16 vCPUs (Intel Xeon)."]}}